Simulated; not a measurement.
{"formula": "CrSeS", "space_group": "P-6m2", "property": "magnetocrystalline anisotropy and orbital moments", "method": {"name": "r²SCAN with spin–orbit coupling, in the projected form, by second variation, without the spins' canting", "program": "dft", "known_error": "Our tests hardly cover such a crystal, and so don't give its error. r²SCAN has no unique form for spins that can tilt. On 60 random magnets with small cells, in the DFT code but with older PAW data and coarser k-meshes, the spin–orbit part in its multicollinear form, which we trust less, differed from the projected form's by a median of 21%, and had the other sign for 6."}, "notes": ["These values belong to the calculated collinear order, which may well not be the real one, and another order would have others.", "None of the insulators with first-row d³ or high-spin d⁵ ions that we set against measurement had a measured anisotropy over 0.3 meV per magnetic atom. Where the calculated one was larger, PBE and r²SCAN have differed by as much as a factor of two or three.", "The anisotropy is for 0 K, and includes the dipolar energy. We haven't tested the orbital moments against measurements.", "The remaining notes are on the crystal's structure and ground state.", "r²SCAN+rVV10 can choose the wrong magnetic order, or give one to a crystal that really has none."], "caution": "Some of these results are doubtful; see the notes after them.", "values": {"anisotropy_constant_MJ_per_m3": -1.08, "anisotropy_energy_meV_per_magnetic_atom": -0.38, "easy_plane_at_right_angles_to": "c", "direction_is_clear_of_the_known_error": null, "orbital_moments_μB": {"spins along c": {"Cr1": 0.002, "Cr2": -0.012, "Se": 0.004}, "spins along [120]": {"Cr1": 0.014, "Cr2": -0.008, "Se": 0.005}}}, "structure": {"cell": {"a": 3.211, "c": 12.511}, "sites": [["Cr", "1a", 0, 0, 0], ["Cr", "1b", 0, 0, 0.5], ["Se", "2h", "1/3", "2/3", 0.1274], ["S", "2i", "2/3", "1/3", 0.3855]], "relaxed_in": "r²SCAN+rVV10", "starting_structure": "a calculated one from the Open Quantum Materials Database"}, "ground_state": {"method": "r²SCAN+rVV10", "program": "dft", "energy_above_hull_meV_per_atom": 214, "magnetic_order": "antiferromagnetic"}, "notes_on_the_results": {"notes": ["In the calculated order, spins are opposed in 2/3 of the Cr1–Cr1 pairs at 3.21 Å and in 2/3 of the Cr2–Cr2 pairs at 3.21 Å. An element's sites are numbered as they come in the structure. The real crystal's pattern can be another.", "These values may be far off, even in sign, since it is an insulator whose Cr has 2 of one spin's d orbitals, and none of the other's, over 80% full.", "Spin–orbit coupling is added to the collinear state by second variation. In r²SCAN the spin moments within atomic spheres are Cr1 ±2.06, Cr2 ±1.80, Se ±0.06, S ±0.05 μB. Without spin–orbit coupling, and on a rough k-mesh, the gap is about 0.2 eV.", "The spins come out lying in the plane at right angles to c. Along c they cost 0.376 meV per magnetic atom more, so K = −1.08 MJ/m³, to within about 0.06 from the k-points and their smearing. The order has less symmetry than the crystal, and this is for the domain whose spins are reversed by the shortest step along [110] and kept by that along a.", "In meV per magnetic atom, the energy along [120] less that along c is made of −0.374 from spin–orbit coupling in second variation and −0.001 from the dipolar fields between the atoms (without a sample's shape). Half the change in each element's spin–orbit energy is Cr −0.179, Se −0.170, S −0.011. That splits what two elements cause together equally between them, and would add up to the first part if second order were exact.", "Orbital moments are means over a site's atoms, projected on orthogonalised (Löwdin) atomic orbitals, in second variation, and positive where parallel to the atom's spin.", "The dipolar part is summed over the spin density of the run without spin–orbit coupling. It leaves out each atom's field on itself, taking an atom to be all the points that lie nearest to it. With touching spheres as the atoms, it would be −0.003 meV per magnetic atom, in place of −0.001.", "In its projected form, r²SCAN sees the spin density only along the direction that is being tested, so a tilt of the spins away from that direction has no exchange field. Symmetry lets the spins cant when they lie along some of these directions. The projected form leaves out the energy of that canting, which can exceed the whole anisotropy, and reverse its sign. Second variation in the multicollinear form, which includes canting but can also give an ion a false anisotropy, above all one of spin ½, would make the whole energy along [120] less that along c −0.47 meV per magnetic atom, in place of −0.38.", "The finest k-mesh has 864 points, with a smearing of 0.1 eV. The directions are compared by their free energies at that smearing. Summing the second variation by tetrahedra, which have no smearing but converge more slowly with the k-mesh, would make the whole energy along [120] less that along c −0.331 meV per magnetic atom, in place of −0.376. The PAW data and the cutoff, of 528 eV, are the defaults of the DFT code.", "The remaining notes are on the crystal's structure and ground state.", "A non-collinear magnetic order, of which none was calculated, is likely to be lower.", "In its magnetic order, a distortion strains the crystal by up to 0.6% and shifts atoms by up to 0.01 Å, which is averaged out in the structure that is given.", "Calculated moments can open a gap as narrow as this crystal's in one that is really a metal, as r²SCAN's do in TaSe₂, though a real gap may also be wider."]}, "run_times": {"this_property": ["r²SCAN single point (24 atoms, 108 k-points, spin-polarised): 54 s on 8 vCPUs (Intel Xeon).", "NumPy and SciPy, dipolar sum over the spin density: 10 s on 8 vCPUs (Intel Xeon).", "r²SCAN single point with force-theorem magnetic anisotropy, continued from the converged state, 2 runs (24 atoms, 108 k-points, 864-point k-mesh for the non-self-consistent bands, spin-polarised): 16 to 20 min each on 8 vCPUs (Intel Xeon).", "Together these used 4.9 vCPU-hours."]}}